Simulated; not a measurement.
{"formula": "CoPd4", "space_group": "I4/mmm", "property": "magnetic moments under pressure", "method": {"name": "r²SCAN, from cells of slightly less and more volume with the shape and atoms relaxed, at 0 K", "program": "dft", "known_error": "In our tests of r²SCAN on three strongly magnetic metals, the net moment's fall with pressure was within 12% of the measured one in two of them, but three times too small in YFe₂, and in 29 crystals whose d ln m/d ln V was 1 or more, another meta-GGA found no magnetic order in half, and typically differed by a factor of two in the rest."}, "notes": ["The remaining notes are on the crystal's structure and ground state.", "r²SCAN puts the magnetic metals Cr, Fe and Co too low in energy beside many of their compounds, so one that has been made can seem unstable, most of all where that element is among its competing phases.", "r²SCAN can give a metal moments that are too large, or that the real one lacks, and can choose the wrong order."], "caution": "Some of these results are doubtful; see the notes after them.", "structure": {"cell": {"a": 2.712, "c": 19.342}, "sites": [["Co", "2a", 0, 0, 0], ["Pd", "4e", 0, 0, 0.1974], ["Pd", "4e", 0, 0, 0.4087]], "relaxed_in": "r²SCAN", "starting_structure": "a calculated one from the Alexandria database"}, "values": {"log_moment_slope_with_log_volume": -0.21, "hydrostatic_bulk_modulus_GPa": 179}, "ground_state": {"method": "r²SCAN", "program": "dft", "energy_above_hull_meV_per_atom": 6, "magnetic_order": "ferromagnetic"}, "notes_on_the_results": {"notes": ["With 2% less and more volume (steps of 0.02 in ln V), and the shape and atoms relaxed, in the same magnetic order, the pressure changes by +3.79 and −3.36 GPa, which is a bulk modulus of 179 GPa. Each 1% of volume changes a by 0.30% and c by 0.40%.", "The integral of the spin density's size, which is 0.71 μB per atom, changes by +0.31% when squeezed and by −0.52% when stretched, so d ln m/d ln V is −0.21. The net moment changes by +0.009 and −0.013 μB per formula unit.", "Its elastic constants didn't settle whether the structure is mechanically stable, and these results are for it with its symmetry kept."]}, "run_times": {"this_property": ["r²SCAN relaxation in a fixed cell, 7 runs (5 atoms, 1,323 k-points, spin-polarised): from 11 s (1 step) to 21 s (4 steps) on 16 vCPUs (AMD EPYC), summing to 1.8 min."]}}